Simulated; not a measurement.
{"material": "amorphous Al₇₅Ti₂₅ oxide", "nominal_atomic_percent": {"Al": 28.57, "O": 61.9, "Ti": 9.52}, "how_its_cells_were_made": "The learned potential PET-MAD-S 1.6 cooled 6 melts of about 98 atoms (starting temperature 3100 to 3800 K) at 69 to 84 K/ps, with its pressure corrected to DFT's, to 45% of their starting temperature, and then to 300 K in a few ps. VASP, in r²SCAN+rVV10 without spin, then relaxed each glass's atoms and volume at 0 K. Springs kept the hot anions from pairing. So fast a quench leaves more disorder than a real glass has, and the composition may really crystallise or unmix.", "cell": "Number 2 of 6. One cell's values scatter about the glass's.", "atoms_in_the_cell": {"Al": 28, "O": 62, "Ti": 10}, "structure": {"method": "A learned potential's quench, last relaxed in r²SCAN+rVV10 by our DFT code.", "cubic_cell_side_angstrom": 10.183, "positions_angstrom": {"Al": [[4.11, 3.13, 5.74], [2.27, 1.76, 3.48], [4.09, 6.91, 1.83], [0.29, 3.72, 8.1], [1.03, 4.15, 3.22], [3.64, 0.49, 9.26], [0.92, 9.49, 7.79], [4.84, 0.66, 4.35], [8.1, 4.16, 5.61], [3.38, 9.41, 2.04], [6.48, 3.38, 0.86], [1.82, 1.36, 6.62], [8.67, 1.5, 10.15], [3.41, 5.89, 4.64], [6.5, 9.03, 2.73], [4.98, 5.5, 9.88], [5.81, 8.4, 5.91], [4.06, 4.19, 2.21], [2.13, 6.42, 8.28], [9.0, 9.02, 0.26], [8.44, 4.63, 2.76], [7.61, 6.72, 4.58], [0.16, 9.08, 5.22], [6.65, 2.37, 3.48], [8.87, 1.6, 6.1], [1.54, 8.37, 0.34], [6.84, 0.07, 8.25], [3.14, 8.63, 6.21]], "O": [[8.99, 0.56, 1.48], [8.43, 7.53, 9.29], [10.16, 8.12, 1.28], [4.65, 9.74, 5.69], [3.49, 0.52, 3.21], [7.27, 5.07, 4.08], [9.51, 4.8, 9.2], [8.71, 5.76, 1.37], [2.48, 7.87, 1.93], [2.11, 8.02, 7.61], [8.1, 0.0, 9.42], [0.01, 2.18, 9.53], [5.24, 2.36, 4.67], [0.75, 7.3, 5.0], [6.7, 4.1, 6.91], [7.89, 2.54, 4.82], [9.4, 3.36, 6.67], [5.26, 7.17, 0.4], [0.11, 0.91, 7.06], [7.75, 3.09, 2.2], [4.31, 4.9, 5.82], [7.36, 2.59, 9.74], [1.05, 5.8, 2.39], [4.84, 8.54, 2.42], [1.71, 9.73, 5.84], [3.32, 7.55, 4.86], [6.66, 6.75, 6.14], [1.94, 4.86, 4.68], [6.35, 6.05, 8.69], [4.43, 2.7, 7.41], [8.78, 5.97, 6.09], [1.41, 6.71, 9.84], [5.16, 3.67, 9.52], [1.05, 5.39, 7.31], [3.69, 5.28, 0.89], [7.34, 1.45, 7.24], [7.0, 8.87, 7.2], [8.93, 7.29, 3.57], [4.31, 5.68, 3.18], [1.7, 4.12, 9.74], [0.57, 2.18, 3.92], [2.54, 0.35, 7.93], [3.08, 2.05, 10.0], [7.47, 8.39, 1.35], [1.89, 2.95, 7.56], [4.59, 7.6, 7.04], [1.38, 1.12, 1.87], [2.59, 3.32, 2.66], [9.11, 0.21, 4.84], [6.66, 8.23, 4.31], [5.34, 0.61, 8.89], [5.3, 2.97, 2.12], [0.65, 9.36, 3.46], [2.79, 2.03, 5.25], [9.68, 4.57, 4.12], [0.19, 3.67, 1.6], [6.32, 0.54, 3.28], [6.4, 5.13, 0.92], [3.04, 9.54, 0.29], [3.7, 5.5, 8.43], [0.44, 9.33, 9.47], [9.63, 8.46, 6.9]], "Ti": [[0.18, 5.36, 0.44], [5.32, 5.93, 7.16], [8.24, 7.43, 7.44], [1.29, 2.46, 0.61], [9.9, 0.73, 3.11], [6.24, 2.79, 8.05], [0.45, 5.65, 5.58], [7.15, 6.77, 0.39], [0.41, 7.43, 2.91], [3.22, 3.49, 8.82]]}}, "density": {"method": "The volume that VASP's r²SCAN+rVV10 gave after the learned potential's quench.", "known_error": "It was 4% from the measured density (root mean square) in 45 oxide glasses and dense films.", "g_per_cm3": 3.5}, "thermal_conductivity": {"method": "Calculated by the harmonic theory of Allen and Feldman, in r²SCAN+rVV10 without spin, by our plane-wave PAW DFT code. That relaxed the cell's atoms again at its volume, to 0.003 eV/Å, and found its force constants by perturbation theory, at 500 eV and Γ. They were interpolated to 4×4×4 wavevectors, with the long-ranged forces of the Born charges. A mode's diffusivity sums its couplings to the others by the heat flux, and we gave that sum's delta function a Gaussian's standard deviation of 1.5 meV, which is four spacings of the lower half of the modes. The modes have Bose–Einstein statistics, and the structure is frozen at every temperature. Anharmonicity, the long free paths of sound waves, any electrons' heat and a film's interfaces are left out.", "known_error": "It usually reads low, and it failed its check on films. For about 55 bulk oxide glasses at room temperature, it gave a median 0.8 of the measured value, and 0.65 to 1.1 for eight in ten. About a quarter of those were measured as diffusivities, which we multiplied by our own heat capacities. For 19 oxide and nitride films the median was 0.8 too, but that range was 0.5 to 1.6, and it predicted the changes between one laboratory's films no better than assuming none. In–Zn and In–Ga–Zn oxides read 0.45 to 0.75, and no oxide of Hf or Zr could be checked. Other temperatures are nearly unchecked, and the cold values can be much lower still, as Si₃N₄'s was at 100 K.", "at_300_k_w_per_m_k": 1.45, "along_x_y_and_z_at_300_k_w_per_m_k": [1.4, 1.47, 1.47], "by_temperature_w_per_m_k": {"100 K": 0.558, "150 K": 0.878, "200 K": 1.13, "250 K": 1.31, "300 K": 1.45, "400 K": 1.62, "500 K": 1.72, "600 K": 1.78}}, "dielectric_response": {"method": "Perturbation theory in r²SCAN+rVV10 by our DFT code, on a shifted 2×2×2 mesh, with the ions' part from the harmonic modes at Γ. One soft mode can dominate that part in a cell.", "known_error": "These weren't themselves checked against measurements. In 356 oxide cells both constants were a median 2% above those of a method in VASP, whose static constant erred by about 25% against measured oxides. That one was 1.6 to 1.8 times too high for five of nine films with much La or Zr, and only 0.4 to 0.6 of the four highest measured constants, those of Nb₂O₅, SrTa₂O₆, LaLuO₃ and a bismuth borate.", "electronic_dielectric_constant": 3.63, "static_dielectric_constant": 14.2, "mean_born_charges_e": {"Al": 2.97, "O": -2.06, "Ti": 4.44}}, "run_times": ["r²SCAN+rVV10 relaxation, perturbation theory with a field and Allen–Feldman sums in our DFT code (100 atoms): 403 s on 16 vCPUs (AMD EPYC)."]}